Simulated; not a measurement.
{"formula": "KAuF4", "space_group": "I4/mcm", "property": "Bader charges", "method": {"name": "r²SCAN, with Bader's analysis of the density", "program": "our DFT code", "known_error": "In our tests on over 100 crystals, our DFT code's and VASP's mean charges of an element differed by 0.01 e in the median, and by about 0.3 e at most, in perchlorates, where our DFT code's match a calculation with all the electrons."}, "notes": ["A Bader charge is not an oxidation state: in a salt it's usually smaller, and in an alloy it also counts how the atoms share the space.", "Our own script averages the atoms' charges, and gives any maximum of the density on a bond between two like atoms of a non-metal or metalloid to those atoms.", "The values leave out spin–orbit coupling.", "The remaining notes are on the crystal's structure and ground state.", "In our tests on compounds of Rh, Ir, Pd, Pt or Au with oxygen or a halogen, the gap in r²SCAN was typically 30 to 50% narrower than HSE06's, which may itself be too wide.", "With spin–orbit coupling a gap in r²SCAN is usually too narrow, so it needn't be nearer the real one than the gap without."], "values": {"mean_charges_e": {"K": 0.92, "Au": 1.55, "F": -0.62}, "mean_basin_volumes_Å3": {"K": 18.7, "Au": 18.2, "F": 15.7}}, "structure": {"cell": {"a": 5.983, "c": 11.408}, "sites": [["K", "4a", 0, 0, 0.25], ["Au", "4d", 0, 0.5, 0], ["F", "16l", 0.1631, 0.6631, 0.1187]], "relaxed_in": "r²SCAN", "starting_structure": "a measured one from the Crystallography Open Database"}, "ground_state": {"method": "r²SCAN", "program": "our DFT code", "energy_above_hull_meV_per_atom": 0, "magnetic_order": "none"}, "notes_on_the_results": {"notes": ["The basins leave out 2% of the cell, where the density is under 0.001 electrons per bohr³."]}, "run_times": {"this_property": ["Our DFT code, r²SCAN single point with Bader charges (12 atoms, 200 k-points): 11 s on 4 vCPUs (AMD EPYC)."]}}